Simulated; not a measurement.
{"formula": "K2Ti2O5", "space_group": "C2/m", "property": "relaxed structure and formation energy", "method": {"name": "r²SCAN", "program": "dft", "known_error": "On oxides and halides in our tests, it missed measured formation enthalpies by 0.07 eV per atom and volumes by 1% on average. Its competing phases and elements may have used any of our builds. Put on one zero, their energies agreed within 0.13 meV per atom in nine of ten, but about one magnetic run in fifty ended in another state."}, "notes": ["A learned potential took the relaxation's first steps, and DFT finished it. No distortion of lower symmetry was looked for, except any that an order of spins or orbitals brings, so the crystal may be unstable against one.", "The hull is built from a list of measured and predicted phases of these elements, in the same method. Most of those were relaxed by a learned potential and then loosely by DFT, which in a few left the potential's cell as it was.", "In our tests the cohesive energies of 22 transition metals missed by 0.4 eV per atom on average, and a compound carries its elements' errors in proportion.", "A label such as O1 counts that element's sites, in the structure's order.", "The formation energy is relative to bcc K, ω-Ti (lower in r²SCAN than its usual form) and O₂ molecules.", "Our list of phases has no other structure of this formula, so none was compared.", "In a wide-gap oxide of Ti, V, Nb, Ta, Mo or W, the gap in r²SCAN is typically 0 to 15% below the measured edge of absorption, by our tests."], "values": {"formation_energy_eV_per_atom": -2.914, "energy_above_hull_meV_per_atom": 0, "cohesive_energy_eV_per_atom": 5.72, "band_gap_eV": 3.8, "gap_is_direct": false, "least_direct_gap_eV": 3.81, "density_g_per_cm3": 3.01, "volume_Å3_per_atom": 15.58, "magnetic_order": "none", "dimensions_of_bonding": 3, "is_polar": false, "nearest_neighbours_Å": {"Ti–O": 1.71, "K–O": 2.7}, "neighbours": {"K": "8 O at 2.70 to 3.16 Å [1 more O at 3.50 Å]", "Ti": "5 O at 1.71 to 2.00 Å [TiO₅ square pyramid]", "O1": "2 Ti at 1.88 Å (180° apart) and 4 K at 3.04 Å", "O2": "1 Ti at 1.71 Å and 5 K (2 at 2.70, 2 at 3.15 and 1 at 3.16 Å)", "O3": "3 Ti (2 at 1.98 and 1 at 2.00 Å) and 1 K at 2.72 Å"}, "shortest_distances_of_other_pairs_Å": {"Ti–Ti": 3.09, "K–K": 3.2, "K–Ti": 3.54}, "lowest_mixture_of_other_formulas": [{"formula": "K2Ti3O7", "space_group": "P2_1/m", "share_of_atoms": 0.667, "formation_energy_eV_per_atom": -3.044, "structure_is_by_analogy": true}, {"formula": "K2TiO3", "space_group": "Cmcm", "share_of_atoms": 0.333, "formation_energy_eV_per_atom": -2.655, "structure_is_from": "the Materials Project"}], "energy_above_that_mixture_meV_per_atom": 0}, "structure": {"cell": {"a": 11.369, "b": 3.782, "c": 6.619, "beta": 99.8}, "sites": [["K", "4i", 0.4042, 0, 0.6511], ["Ti", "4i", 0.1476, 0, 0.9066], ["O", "2a", 0, 0, 0], ["O", "4i", 0.1255, 0, 0.6443], ["O", "4i", 0.3226, 0, 0.014]], "relaxed_in": "r²SCAN", "before_relaxation": {"source": "a calculated one from the Materials Project", "space_group": "C2/m", "cell": {"a": 11.377, "b": 3.79, "c": 6.62, "beta": 99.8}, "sites": [["K", "4i", 0.4038, 0, 0.6509], ["Ti", "4i", 0.1477, 0, 0.9066], ["O", "2a", 0, 0, 0], ["O", "4i", 0.1259, 0, 0.6425], ["O", "4i", 0.3225, 0, 0.0147]]}}, "notes_on_the_results": {"notes": ["Through its 5 O, Ti shares edges with 2 Ti, and corners with 3 Ti (Ti–O–Ti 146 to 180°). That count leaves out K.", "The relaxed crystal is itself among the listed phases, one from the Materials Project, and the Materials Project or the COD lists a sample in its space group.", "No moments survive from a start with parallel spins.", "The band gap is indirect, from Γ to the zone-boundary point k = (0, 0, 0.5). The least direct gap lies at Γ. Here k is in the reciprocal axes of the conventional cell."]}, "run_times": {"relaxation_and_ground_state": ["r²SCAN single point, 2 runs (9 atoms): 11 s (288 k-points) and 15 s (72 k-points, spin-polarised) on 4 vCPUs (Intel Xeon).", "r²SCAN relaxation (9 atoms, 72 k-points, 5 steps): 12 s on 4 vCPUs (Intel Xeon Platinum 8375C).", "r²SCAN single point with band energies, 2 runs (9 atoms, 72 k-points): 5 s (bands at 22 k-points) and 9 s (bands at 142 k-points) on 4 vCPUs (Intel Xeon 6975P-C).", "Together these used 3.5 vCPU-minutes."]}}